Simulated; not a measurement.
{"formula": "BaPt2", "space_group": "P6/mmm", "property": "plasma frequency and Fermi velocity", "method": {"name": "r²SCAN", "program": "The DFT code and BoltzTraP2 26.3.1", "known_error": "In our tests on 28 metals, its plasma frequencies missed the measured ones by 13% in the median and were mostly too high, most of all in the magnets Fe and FeSn, at 1.7 and 2.6 times the measured."}, "notes": ["BoltzTraP2 interpolated the bands from 1275 irreducible k-points. The sums over the Fermi surface are at 300 K, without spin–orbit coupling. The plasma frequency is Drude's, unscreened. All electrons are taken to have one mean free path λ, which isn't calculated. Correlations that make electrons heavier are left out."], "structure": {"cell": {"a": 4.419, "c": 4.59}, "sites": [["Ba", "1a", 0, 0, 0], ["Pt", "2d", "1/3", "2/3", 0.5]], "relaxed_in": "r²SCAN", "starting_structure": "a calculated one from the Alexandria database"}, "values": {"plasma_frequency_eV": 1.13, "rms_fermi_velocity_1e5_m_per_s": 3.43, "resistivity_times_mean_free_path_1e-16_ohm_m2": 165, "lowest_plasma_frequency_eV": 1.13, "highest_plasma_frequency_eV": 1.14, "resistivity_times_mean_free_path_along_best_axis_1e-16_ohm_m2": 153, "resistivity_times_mean_free_path_along_worst_axis_1e-16_ohm_m2": 199}, "ground_state": {"method": "r²SCAN", "program": "dft", "energy_above_hull_meV_per_atom": 17, "magnetic_order": "none"}, "notes_on_the_results": {"notes": ["The plasma frequency is 1.13 eV in the ab plane and 1.14 along c, with a root mean square of 1.13. On their own k-mesh, these sums have 0.11 states per eV and atom at the Fermi level.", "The resistivity times λ is 153 × 10⁻¹⁶ Ω m² in the ab plane and 199 along c, with a harmonic mean of 165.", "The remaining notes are on the crystal's structure and ground state.", "The crystal lies 17 meV per atom above another structure of this formula, one from the Materials Project in space group Fd-3m.", "Spin–orbit coupling takes the ground state's density of states at the Fermi level from 0.11 to 0.18 per eV per atom."]}, "run_times": {"this_property": ["r²SCAN single point with band energies, 6 runs (3 atoms, 9×9×9 k-mesh): from 8 s to 16 s (both of those: bands at 320 k-points) on 4 vCPUs (Intel Xeon), summing to 73 s.", "r²SCAN single point with band energies (3 atoms, 9×9×9 k-mesh, bands at 1,275 k-points): 7 s on 16 vCPUs (Intel Xeon).", "BoltzTraP2, band interpolation and Boltzmann transport, 4 runs (3 atoms, 4 bands): from 4 s (216 irreducible k-points) to 13 s (1,275 irreducible k-points) on 4 vCPUs (AMD EPYC), summing to 28 s.", "Together these used 8.6 vCPU-minutes."]}}